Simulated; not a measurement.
{"material": "amorphous Si₇₇C₁₆B₇ at 2.183 g/cm³", "family": "covalent amorphous films", "design": {"base": "Si", "second": "B", "second_percent": 7, "third": "C", "third_percent": 16, "fourth": null, "fourth_percent": 0, "packing": 91}, "nominal_atomic_percent": {"B": 7.0, "C": 16.0, "Si": 77.0}, "method": "One cell of this glass, which learned potentials quenched from the melt and DFT then relaxed. One cell's values scatter about the glass's. Springs hindered gas molecules from forming while it was hot, and where there is Si they also hinder any O from bonding to C or H. The density is an input. So fast a quench leaves far more dangling bonds than a real film has, and the composition may really crystallise or unmix. VASP then calculated the cells in r²SCAN+rVV10 at one k-point, without spin. A cell counts as relaxed if no force is over 0.15 eV/Å. A learned potential proposes how the ions follow a strain or a field, and directions in which it slides are pinned. That can leave one cell's modulus a fifth too high. The moduli are Voigt's averages, an upper bound. Neighbours are counted within 0.4 Å of the sum of their covalent radii but not across four-membered rings, and their means are over the atoms other than hydrogen. The mean bond length averages each kind of bond's median, and leaves out bonds to hydrogen. The formation energy is from the elements' crystals and molecules, whose runs had their own cutoff and k-meshes, with no correction. The electrons' responses are plain r²SCAN's. The spectrum is of independent electrons on a finer mesh, with the empty bands raised by HSE06's shift. The index is at 633 nm, from ε∞ in a finite field, with that spectrum's dispersion. A defect's absorption can pull a cell's index below √ε∞.", "check_against_measurements": {"summary": "Against measurements on deposited films, at their measured densities, this method's mean error, and its root-mean-square error in a change, were: Young's modulus 15% high and 31% (9 cases, and 4 with no value); index 31% high and 76% (10 cases, and 7 with no value); dielectric constant κ 4% low and 23% (13 cases, and 1 with no value). Over amorphous materials of all sorts, they were 1% high and 2% for 50 bond lengths, and 1% high and 13% for 53 coordination numbers. The index did no better than predicting no change. No formation energy or thermal conductivity was compared.", "properties": {"Young's modulus": {"bar": "missed, with an error in a change of 31%, against a bar of 22% and 143% for predicting no change", "least_change_taken_as_resolved": "37%"}, "dielectric constant κ": {"bar": "missed, with an error in a change of 23%, against a bar of 15% and 40% for predicting no change", "least_change_taken_as_resolved": "27%"}, "mean bond length": {"bar": "missed, with an error in a change of 2.7% among films, against a bar of 2% and 22% for predicting no change", "least_change_taken_as_resolved": "4%"}, "mean coordination number": {"bar": "missed, with an error in a change of 13% (15% among films), against a bar of 10% and 69% for predicting no change", "least_change_taken_as_resolved": "17%"}}, "failed": {"refractive index": "an error in a change of 76%, against a bar of 3.5% and 18% for predicting no change"}}, "atoms_in_the_cell": {"B": 8, "C": 16, "Si": 78}, "density_g_per_cm3": 2.183, "youngs_modulus_gpa": 118.637, "mean_coordination": 3.902, "mean_bond_length_angstrom": 2.204, "formation_energy_ev_per_atom": 0.345, "pressure_gpa": -5.358, "bulk_modulus_gpa": 65.269, "shear_modulus_gpa": 49.554, "failures": [], "structure_from_the_learned_potential": {"cubic_cell_side_angstrom": 12.338, "positions_angstrom": {"B": [[11.113, 4.865, 9.205], [1.829, 3.416, 6.096], [2.639, 3.645, 4.694], [9.024, 11.136, 6.651], [4.203, 3.257, 1.714], [0.953, 4.297, 7.089], [12.266, 5.126, 7.974], [6.263, 9.516, 0.6]], "C": [[4.631, 3.129, 0.099], [7.125, 4.029, 1.721], [6.885, 6.278, 4.043], [6.821, 8.348, 12.098], [6.513, 9.218, 2.16], [7.24, 2.924, 8.517], [4.145, 8.673, 3.872], [7.246, 2.299, 11.664], [5.345, 6.47, 1.637], [7.566, 10.365, 9.757], [7.063, 5.5, 11.462], [9.372, 7.485, 10.988], [6.805, 7.41, 9.088], [6.803, 4.221, 8.52], [6.102, 10.904, 12.31], [8.59, 6.652, 1.611]], "Si": [[5.82, 5.151, 5.068], [10.166, 6.479, 2.787], [8.714, 7.977, 5.928], [8.642, 11.884, 10.325], [6.536, 10.754, 3.246], [7.688, 8.501, 10.443], [4.358, 10.495, 4.164], [0.752, 8.108, 9.364], [8.001, 8.399, 1.331], [10.299, 8.066, 7.683], [9.565, 10.058, 1.078], [0.451, 2.306, 2.134], [2.203, 11.229, 7.857], [0.513, 10.402, 6.38], [6.814, 2.994, 4.844], [4.437, 8.562, 7.062], [8.796, 6.063, 12.162], [8.238, 2.073, 10.05], [6.871, 8.306, 7.371], [3.864, 5.31, 2.11], [7.461, 5.67, 9.574], [3.858, 10.002, 9.202], [12.119, 1.237, 10.353], [5.146, 12.123, 1.01], [2.993, 3.063, 11.44], [2.139, 5.234, 11.33], [10.705, 8.548, 11.93], [0.406, 5.84, 9.893], [5.492, 1.578, 11.781], [0.927, 12.227, 4.869], [7.961, 11.606, 0.223], [2.757, 12.234, 3.334], [5.829, 10.857, 10.437], [1.329, 1.464, 0.009], [9.782, 6.419, 9.422], [10.654, 1.937, 5.257], [9.091, 3.595, 4.344], [4.984, 6.934, 8.75], [7.019, 1.826, 6.927], [0.054, 7.079, 7.278], [8.691, 6.054, 4.599], [8.874, 3.282, 1.9], [1.553, 5.926, 1.168], [7.492, 10.537, 7.861], [7.668, 1.452, 1.018], [5.393, 4.952, 7.425], [11.714, 8.423, 3.266], [2.575, 11.876, 0.951], [5.842, 12.223, 7.559], [5.463, 7.891, 2.911], [6.044, 2.71, 2.546], [11.501, 0.547, 3.479], [3.581, 5.407, 4.418], [1.522, 9.876, 0.008], [11.895, 4.678, 1.772], [10.708, 10.466, 7.538], [6.509, 3.904, 12.269], [10.463, 10.549, 3.194], [8.644, 10.266, 4.811], [10.27, 4.199, 0.125], [10.909, 11.591, 9.701], [4.953, 0.577, 9.656], [3.172, 7.701, 5.062], [9.036, 0.725, 6.427], [10.56, 3.158, 10.296], [0.616, 1.79, 6.316], [5.803, 6.796, 12.17], [0.381, 8.068, 1.119], [3.481, 3.472, 7.296], [1.257, 1.014, 8.503], [12.126, 9.853, 10.672], [2.658, 8.673, 10.658], [7.004, 5.759, 2.295], [0.825, 8.266, 5.333], [2.785, 2.395, 3.029], [3.197, 2.129, 9.214], [4.14, 10.953, 6.506], [3.886, 6.721, 10.819]]}}, "structure_relaxed_by_dft": {"cubic_cell_side_angstrom": 12.338, "positions_angstrom": {"B": [[11.171, 4.887, 9.236], [1.717, 3.416, 5.978], [2.679, 3.586, 4.697], [8.985, 11.127, 6.639], [4.177, 3.248, 1.706], [1.192, 4.328, 7.241], [0.002, 5.089, 7.998], [6.281, 9.495, 0.619]], "C": [[4.619, 3.136, 0.081], [7.12, 4.003, 1.689], [6.864, 6.307, 4.001], [6.842, 8.352, 12.093], [6.53, 9.191, 2.175], [7.189, 2.912, 8.516], [4.213, 8.613, 3.918], [7.181, 2.234, 11.634], [5.36, 6.455, 1.626], [7.654, 10.342, 9.751], [7.072, 5.487, 11.448], [9.389, 7.471, 10.981], [6.837, 7.408, 9.067], [6.759, 4.225, 8.508], [6.179, 10.916, 0.013], [8.596, 6.637, 1.604]], "Si": [[5.808, 5.148, 5.042], [10.166, 6.461, 2.787], [8.751, 7.982, 5.933], [8.702, 11.881, 10.335], [6.541, 10.707, 3.297], [7.723, 8.476, 10.442], [4.364, 10.444, 4.167], [0.854, 8.196, 9.316], [8.012, 8.375, 1.326], [10.341, 8.056, 7.686], [9.593, 10.027, 1.061], [0.47, 2.291, 2.148], [2.059, 11.323, 7.742], [0.435, 10.375, 6.314], [6.766, 2.953, 4.821], [4.469, 8.45, 6.971], [8.803, 6.044, 12.154], [8.222, 2.068, 10.034], [6.882, 8.293, 7.338], [3.86, 5.311, 2.083], [7.477, 5.657, 9.561], [3.873, 10.444, 9.346], [12.115, 1.245, 10.39], [5.106, 12.057, 1.047], [2.977, 3.102, 11.437], [2.16, 5.297, 11.301], [10.723, 8.534, 11.905], [0.389, 5.955, 9.955], [5.425, 1.518, 11.886], [0.911, 12.231, 4.89], [8.031, 11.613, 0.26], [2.748, 12.203, 3.386], [6.003, 10.864, 10.492], [1.346, 1.466, 0.013], [9.791, 6.411, 9.403], [10.594, 1.949, 5.249], [9.038, 3.611, 4.357], [4.98, 6.98, 8.751], [6.927, 1.8, 6.945], [0.136, 7.094, 7.292], [8.686, 6.078, 4.591], [8.883, 3.292, 1.897], [1.569, 5.948, 1.157], [7.472, 10.516, 7.855], [7.667, 1.455, 1.047], [5.364, 5.008, 7.403], [11.72, 8.403, 3.241], [2.571, 11.836, 0.99], [5.778, 12.164, 7.612], [5.601, 7.788, 2.999], [6.028, 2.695, 2.527], [11.479, 0.52, 3.473], [3.576, 5.351, 4.388], [1.515, 9.883, 12.32], [11.912, 4.67, 1.765], [10.692, 10.477, 7.524], [6.484, 3.886, 12.231], [10.478, 10.535, 3.191], [8.669, 10.264, 4.776], [10.28, 4.185, 0.13], [10.951, 11.592, 9.688], [4.705, 0.426, 9.675], [3.146, 7.624, 5.023], [8.989, 0.711, 6.435], [10.565, 3.164, 10.312], [0.524, 1.811, 6.302], [5.825, 6.797, 12.169], [0.384, 8.069, 1.085], [3.298, 3.68, 7.305], [1.201, 1.114, 8.501], [12.126, 9.853, 10.644], [2.756, 8.804, 10.611], [7.006, 5.723, 2.254], [0.834, 8.24, 5.296], [2.802, 2.358, 3.029], [3.156, 2.259, 9.19], [4.074, 10.842, 6.625], [3.915, 6.807, 10.822]]}}, "run_times": ["melt and quenches on learned NEPs in LAMMPS, and an anneal on PET-MAD-S 1.6, 6 runs (97 to 102 atoms): 4,618 to 7,047 s each on 4 vCPUs (AMD EPYC).", "r²SCAN+rVV10 relaxation in VASP, 5 runs (97 to 102 atoms): 716 to 1,200 s each on 16 vCPUs (AMD EPYC, Intel Xeon).", "r²SCAN response to a field in VASP, 3 runs (97 to 102 atoms): 2,168 to 9,194 s each on 16 vCPUs (AMD EPYC).", "r²SCAN+rVV10 force constants in VASP, 3 runs (97 to 102 atoms): 467 to 1,114 s each on 16 vCPUs (AMD EPYC, Intel Xeon).", "r²SCAN+rVV10 elastic constants in VASP, 5 runs (97 to 102 atoms): 624 to 2,049 s each on 16 vCPUs (AMD EPYC, Intel Xeon).", "HSE06 levels in VASP, 4 runs (97 to 102 atoms): 78 to 130 s each on 16 vCPUs (AMD EPYC, Intel Xeon).", "r²SCAN optical spectrum in VASP, 4 runs (97 to 102 atoms): 360 to 696 s each on 16 vCPUs (AMD EPYC, Intel Xeon).", "r²SCAN response to a field in VASP, with no result: 104 s on 16 vCPUs (AMD EPYC)."]}